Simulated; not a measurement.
{"formula": "W(PO4)2", "space_group": "P-3m1", "property": "electric field gradients and quadrupole couplings", "method": {"name": "r²SCAN+rVV10", "program": "dft", "known_error": "In our tests on 74 crystals, 83 quadrupole couplings of various elements lay typically 10% from the measured ones, and within 25% four times in five, though small ones can be far off."}, "notes": ["The gradients are for atoms at rest. Vzz is the tensor's principal value of largest size. A coupling is the size of eQVzz/h, for the isotope's tabulated quadrupole moment Q (Stone, IAEA, INDC(NDS)-0833, 2021). A site's number counts its element's sites in the structure's order.", "Spin–orbit coupling is left out, which can move the gradients at and beside W. In our tests it moved some heavy elements' by next to nothing, and Bi's in Bi₂Se₃ by over half.", "We haven't compared a gradient at W with measurement, so the known error doesn't cover it.", "The remaining notes are on the crystal's structure and ground state.", "The gap in r²SCAN+rVV10 is typically 20 to 30% too narrow, by our tests."], "values": {"sites": {"W": {"Vzz_1e21_V_per_m2": 7.96, "asymmetry": 0.0}, "P": {"Vzz_1e21_V_per_m2": -7.15, "asymmetry": 0.0}, "O1": {"Vzz_1e21_V_per_m2": 7.62, "asymmetry": 0.0, "Vzz_axis": "along c (towards a neighbouring P)", "isotope": "17O", "quadrupole_coupling_size_MHz": 4.72, "highest_NQR_line_MHz": 1.41}, "O2": {"Vzz_1e21_V_per_m2": 10.6, "asymmetry": 0.05, "Vzz_axis": "towards a neighbouring P", "isotope": "17O", "quadrupole_coupling_size_MHz": 6.54, "highest_NQR_line_MHz": 1.96}}}, "structure": {"cell": {"a": 5.133, "c": 5.666}, "sites": [["W", "1a", 0, 0, 0], ["P", "2d", "1/3", "2/3", 0.3074], ["O", "2d", "1/3", "2/3", 0.5649], ["O", "6i", 0.1738, 0.8262, 0.1908]], "relaxed_in": "r²SCAN+rVV10", "starting_structure": "a calculated one from the Alexandria database"}, "ground_state": {"method": "r²SCAN+rVV10", "program": "dft", "energy_above_hull_meV_per_atom": 49, "magnetic_order": "none"}, "notes_on_the_results": {"notes": ["By Löwdin's projections, O1's p orbital along the axis of Vzz holds 1.58 electrons, and the two across it 1.74 each on average; O2's p orbital along the axis of Vzz holds 1.52 electrons, and the two across it 1.74 each on average. These counts move charge from anions to cations, so they compare only between sites with like neighbours, and to about 0.03 electron. In our tests such counts followed large changes of a gradient, but not always those of about 10%.", "The remaining notes are on the crystal's structure and ground state.", "The crystal lies 49 meV per atom above another structure of this formula, one from the Materials Project in space group C2/m."]}, "run_times": {"this_property": ["r²SCAN+rVV10 single point with electric field gradients (11 atoms, 448 k-points): 14 s on 4 vCPUs (Intel Xeon).", "r²SCAN+rVV10 single point (11 atoms, 448 k-points): 18 s on 4 vCPUs (Intel Xeon).", "Together these used 2.1 vCPU-minutes."]}}